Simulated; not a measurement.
{"material": "A free film of hexagonal (P-3m1) La2O3 with (0001) faces, 4 layers of cations thick, in a 2×2 cell, at its crystal's own lattice, with 5 × (HF taken up) on each face of the cell", "series": ["A free film of hexagonal (P-3m1) La2O3 with (0001) faces, 4 layers of cations thick, in a 2×2 cell, at its crystal's own lattice, with both faces ended alike. What changes is the ending.", "A free film of hexagonal (P-3m1) La2O3 with (0001) faces, 4 layers of cations thick, in a 2×2 cell, at its crystal's own lattice, with n × (HF taken up) on each face of the cell. What changes is the number n."], "method": "Plane-wave PAW DFT in VASP 6.6.1, with static nuclei and a 600 eV cutoff, on a neutral periodic film of La16O24F10H10 with 14 Å of vacuum and a dipole correction. It was cut from the crystal's r²SCAN+rVV10 structure (indexed on a cell of 3.927, 3.927 and 6.079 Å at 90.0°, 90.0° and 120.0°), with a face of 7.855 × 7.855 Å at 60.0°. Energies are on a 1×2 k-mesh that is shifted off Γ. Levels are on a 2×2 one with Γ, which can miss a band's edge, and so are HSE06's energies, as differences from r²SCAN+rVV10's. One-shot HSE06 is HSE06's energy and levels on r²SCAN+rVV10's orbitals, without self-consistency. There is no vibrational energy, substrate or electrode. The learned potential PET-MAD, with an electrostatic term of ours, relaxed 1320 arrangements of a face on 1 cut of the crystal, with the inside held, and then 96 whole films. With its steps, r²SCAN+rVV10 relaxed 7 structures, and this is the lowest. The others ended +1.95, +2.04, +2.05, +2.06, +2.07 and +2.08 eV from it. No larger cell was searched, and no other phase unless the film fell into it. Its cations were cut only as they can be in the face's smallest cell. Every atom was free, with no symmetry. The other functionals' values are single points on that structure and on its crystal's. By our own marks, a film keeps its phase if at most a twentieth of its middle layers' bonds break, as few are new, and as vectors they lie within 0.35 Å of the crystal's on average. A bond that moves by over 1.2 Å counts as broken.", "known_errors": ["We have no measured energy for this sort of ending.", "The crystals' ionisation energies in HSE06, one-shot or self-consistent, against 9 from photoemission on oxides and GaN: 7% off on average (our mark is 10%), and 3 are too large in size; the changes between them are 71% off (mark 50%), and 24 of 27 go the right way. This missed our marks.", "A search with twice the effort, from another seed, found a lower form, by over 0.02 J/m², in 3 of 34 films with an ending or moved ions that keep their phase. The largest gain was 0.09 J/m², or 8% of their mean surface energy.", "The records give the forms so found, but a film with no such start may have missed as much.", "With hydrogen on the faces, the levels depend on which of several nearly tied arrangements is lowest. In 33 of our first 94 watered films with several forms, those within 0.1 eV of each other differed by over 0.5 eV in the vacuum's step, and by up to 1.9 eV, or 30% of an ionisation energy.", "In PBEsol, Quantum ESPRESSO's energies for each area differ from VASP's by 1.1% on average, in 82 of our bare films.", "On average over the 28 of our bare La2O3 films that had both, one-shot HSE06 differs from self-consistent HSE06 by 0.1% in the energy for each area, +0.13 eV (+2.4%) in the ionisation energy and +0.15 eV (+3.5%) in the gap."], "doubts": ["Some of these results are doubtful; see the notes after them."], "thickness_at_the_crystal's_density_nm": 1.22, "r²SCAN+rVV10_phase": "Of the 80 bonds that its middle has as cut, it has broken 18, and it has made 0 new. As vectors they lie 0.87 Å from the crystal's. The coordination there is 6.7. So it has left its phase, as it was cut. Of the compound's crystals that we calculated, each turned and strained to fit, the nearest to its middle is hexagonal (P-3m1), with the atoms a root-mean-square 0.74 Å off. That is no close fit.", "energies": {"about": "The film's energy over that of its crystal and the gases, for the area of its two faces, so it's their mean. The cell takes up 10 HF, as free molecules at 0 K.", "excess_energy_J_per_m2": {"r²SCAN+rVV10": -2.493, "r²SCAN": -2.595, "PBEsol": -2.34, "LDA": -2.617, "one-shot HSE06": -2.541}, "the_compound's_usual_phase": "hexagonal (P-3m1)", "the_film's_energy_over_that_phase's_crystal_and_the_gases_meV_per_cation": {"r²SCAN+rVV10": -1039.3, "r²SCAN": -1081.6, "PBEsol": -975.3, "LDA": -1091.0, "one-shot HSE06": -1059.1}, "coverage": "9.36 × (HF taken up) per nm²", "energy_of_the_change_from_the_bare_film_eV": {"for": "each (HF taken up)", "r²SCAN+rVV10": -2.312, "r²SCAN": -2.258, "PBEsol": -2.09, "LDA": -2.39, "one-shot HSE06": -2.176, "methods_agree_on_the_sign": "yes"}}, "r²SCAN+rVV10_stress": {"about": "The film's stress beyond its crystal's, as the mean of its two faces. It's positive where a face would shrink, and x is along the cell's first axis.", "excess_stress_N_per_m": {"xx": -1.15, "yy": -1.27, "xy": -0.1}}, "levels_eV": {"the_top's_vacuum_over_the_bottom's": {"r²SCAN+rVV10": 0.0, "r²SCAN": 0.0, "PBEsol": 0.0, "LDA": 0.0}, "about_the_edges": "Against the vacuum beside each face. The film's own edges are its last filled and first empty levels, wherever in the film they lie.", "the_film's_own_edges": {"r²SCAN+rVV10": {"top": {"ionisation_energy": 5.94, "electron_affinity": 1.73}, "bottom": {"ionisation_energy": 5.94, "electron_affinity": 1.73}, "gap": 4.21}, "one-shot HSE06": {"top": {"ionisation_energy": 6.79, "electron_affinity": 1.43}, "bottom": {"ionisation_energy": 6.8, "electron_affinity": 1.43}, "gap": 5.36}}}, "r²SCAN+rVV10_structure": {"about": "Coordinations are Hoppe's effective ones, with their weighted bond lengths. An anion's charge is Bader's, with its hydrogens'. A face's anions are those down to 1.2 Å under its outer layer of cations.", "space_group_within_0.05_A": "C2", "its_cut_leaves_two_like_faces": true, "the_crystal": {"coordination": 6.0, "bond_A": 2.45, "bader_charge_e": 2.08, "anions": ["8 O on 4 cations at 2.38 Å, -1.36 e", "4 O on 6 cations at 2.71 Å, -1.43 e"]}, "layers_of_cations_from_the_top": {"coordination": [6.5, 6.7, 6.7, 6.5], "bond_A": [2.436, 2.448, 2.448, 2.436], "bader_charge_e": [2.21, 2.15, 2.15, 2.21]}, "spacings_between_them_A": [3.853, 3.121, 3.853], "their_changes_from_the_crystal's_percent": [29.2, 0.8, 29.2], "each_face's_anions_and_any_foreign_ones_inside": {"top": ["1 F on 1 cation at 2.16 Å, -0.78 e", "2 F on 3 cations at 2.51 Å, -0.83 e", "1 O on 3 cations at 2.38 Å, -1.36 e", "1 O on 4 cations at 2.43 Å, -1.36 e", "4 OH on 3 cations at 2.55 Å, -0.76 e"], "bottom": ["1 F on 1 cation at 2.16 Å, -0.78 e", "2 F on 3 cations at 2.51 Å, -0.83 e", "1 O on 3 cations at 2.38 Å, -1.36 e", "1 O on 4 cations at 2.43 Å, -1.36 e", "4 OH on 3 cations at 2.55 Å, -0.76 e"], "inside": ["4 F on 4 cations at 2.58 Å, -0.83 e", "2 OH on 3 cations at 2.63 Å, -0.78 e"]}, "cell_A": [[7.855, 0.0, 0.0], [3.927, 6.803, 0.0], [0.0, 0.0, 30.7]], "fractional_positions": {"F": "0.9959 0.6194 0.7728; 0.6498 0.2974 0.6982; 0.8465 0.9402 0.6541; 0.9698 0.1404 0.5927; 0.5158 0.5985 0.5917; 0.4842 0.6143 0.4083; 0.0302 0.6102 0.4073; 0.1535 0.2867 0.3458; 0.3502 0.4472 0.3018; 0.0019 0.1154 0.2272", "H": "0.1748 0.8271 0.7473; 0.2037 0.2502 0.7450; 0.5947 0.8585 0.7444; 0.1825 0.5495 0.6281; 0.9347 0.5725 0.6157; 0.0653 0.0072 0.3843; 0.8176 0.2320 0.3719; 0.4070 0.9525 0.2557; 0.7973 0.9549 0.2549; 0.8248 0.5022 0.2527", "O": "0.1717 0.8256 0.7159; 0.1849 0.2660 0.7140; 0.6199 0.8343 0.7137; 0.8406 0.4863 0.6587; 0.2848 0.4978 0.6515; 0.3181 0.9614 0.6418; 0.0015 0.6059 0.5929; 0.5060 0.1268 0.5903; 0.1681 0.7872 0.5329; 0.6610 0.7837 0.5292; 0.1658 0.2757 0.5272; 0.6703 0.2812 0.5266; 0.3296 0.4516 0.4734; 0.8342 0.9416 0.4728; 0.3390 0.9446 0.4708; 0.8318 0.4553 0.4671; 0.4939 0.1329 0.4097; 0.9985 0.1074 0.4071; 0.6818 0.7796 0.3582; 0.7152 0.2826 0.3486; 0.1594 0.8269 0.3413; 0.3800 0.9542 0.2864; 0.8150 0.9509 0.2860; 0.8283 0.4972 0.2841", "La": "0.9864 0.6339 0.7024; 0.9996 0.1437 0.6704; 0.4946 0.6446 0.6699; 0.4829 0.1335 0.6626; 0.3382 0.9547 0.5550; 0.8257 0.9476 0.5527; 0.3369 0.4396 0.5504; 0.8329 0.4517 0.5453; 0.1670 0.7847 0.4547; 0.6631 0.2765 0.4497; 0.1742 0.2733 0.4473; 0.6618 0.7930 0.4450; 0.5171 0.1165 0.3374; 0.5054 0.6392 0.3301; 0.0003 0.6435 0.3296; 0.0135 0.1204 0.2976"}}, "notes_on_the_results": {"doubts": ["This film has left the phase that it was cut from, so its values are those of the lowest form that was found, and its energy for each area isn't that phase's surface energy. ", "It left that phase in PET-MAD's search, and r²SCAN+rVV10 has no result from a start that had it, so the phase may yet survive in DFT."]}, "run_times": ["a crystal's r²SCAN+rVV10 relaxation in VASP, with steps from PET-MAD (5 atoms): 461 s on 8 vCPUs (AMD EPYC).", "a search of the faces with the learned potential PET-MAD, 5 runs (10 to 60 atoms): 46 to 1,036 s each on 16 vCPUs (AMD EPYC, Intel Xeon).", "a film's r²SCAN+rVV10 relaxation in VASP, with steps from PET-MAD (10 atoms): 362 s on 8 vCPUs (AMD EPYC).", "a film's r²SCAN+rVV10 relaxation in VASP, with steps from PET-MAD, 7 runs (60 atoms): 1,452 to 2,174 s each on 16 vCPUs (AMD EPYC, Intel Xeon).", "relaxations with the learned potential PET-MAD (60 atoms): 61 s on 8 vCPUs (AMD EPYC).", "a film's single points in VASP, in r²SCAN+rVV10, r²SCAN, PBEsol and the LDA, with Bader's charges by critic2 (60 atoms): 2,789 s on 16 vCPUs (Intel Xeon).", "a film's one-shot HSE06 single point in VASP, after one in r²SCAN+rVV10 (60 atoms): 1,242 s on 32 vCPUs (Intel Xeon).", "a crystal's single points in VASP, in r²SCAN+rVV10, r²SCAN, PBEsol and the LDA, with Bader's charges by critic2, 3 runs (5 to 20 atoms): 153 to 705 s each on 8 vCPUs (AMD EPYC).", "a crystal's one-shot HSE06 single point in VASP, after one in r²SCAN+rVV10 (20 atoms): 252 s on 16 vCPUs (AMD EPYC).", "a crystal's one-shot HSE06 single point in VASP, after one in r²SCAN+rVV10, 2 runs (5 atoms): 136 to 155 s each on 8 vCPUs (AMD EPYC).", "a film's single points in VASP, in r²SCAN+rVV10, r²SCAN, PBEsol and the LDA, with Bader's charges by critic2 (10 atoms): 293 s on 8 vCPUs (AMD EPYC).", "a film's one-shot HSE06 single point in VASP, after one in r²SCAN+rVV10 (10 atoms): 175 s on 8 vCPUs (AMD EPYC).", "a film's HSE06 single point in VASP, after one in r²SCAN+rVV10 (10 atoms): 1,427 s on 16 vCPUs (AMD EPYC).", "a crystal's HSE06 single point in VASP, after one in r²SCAN+rVV10 (5 atoms): 2,116 s on 16 vCPUs (AMD EPYC).", "a molecule's r²SCAN+rVV10 relaxation in VASP, and its single points in the other functionals (2 atoms): 496 s on 16 vCPUs (AMD EPYC)."]}